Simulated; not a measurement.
{"formula": "Rb2CeCu3Te5", "space_group": "C2/m", "property": "magnetic ground state among collinear orders", "method": {"name": "r²SCAN+rVV10", "program": "dft", "known_error": "On compounds of Ce, Yb and the actinides in our tests, it told rightly whether a magnet has a net moment or is an antiferromagnet in 29 of 41, and gave moments to 30 of 43 that have no magnetic order. Its competing phases and elements may have used any of our builds. Put on one zero, their energies agreed within 0.13 meV per atom in nine of ten, but about one magnetic run in fifty ended in another state."}, "notes": ["The moments are spins alone, and a site's is that within a sphere whose radius is about 0.4 of its atom's shortest bond.", "The values with spin–orbit coupling rest on a further run, with no atom moved and the spins started along c. All the others leave it out. A small change in Ce's spin doesn't show that the coupling matters little.", "The polarisation is averaged over about 0.1 eV.", "r²SCAN leaves the 4f electron of trivalent Ce at the Fermi level, which can make an insulator a metal. A partly filled 4f shell has several states in r²SCAN, and a calculation can end in one that is up to 0.1 eV per atom above the lowest.", "r²SCAN+rVV10 can give a metal moments that are too large, or that the real one lacks, and can choose the wrong order.", "The moment on Ce is the spin alone, without the orbital moment, which opposes the spin and is usually larger."], "caution": "Some of these results are doubtful; see the notes after them.", "values": {"magnetic_order": "ferromagnetic", "kind_of_order_is_decided_in_this_method": false, "net_moment_μB_per_formula_unit": 0.8, "magnetisation_T": 0.028, "site_moments_μB": {"Ce": 0.92}, "spin_polarisation_at_fermi_level_percent": 80, "with_spin_orbit": {"sizes_of_spin_moments_μB": {"Ce": 0.88}, "net_spin_moment_μB_per_formula_unit": 0.73}, "without_it_on_the_same_k_points": {"sizes_of_spin_moments_μB": {"Ce": 0.89}, "net_spin_moment_μB_per_formula_unit": 0.72}, "list_of_orders": [{"order": "spins opposed in all of the Ce–Ce pairs at 5.29 Å, none at 6.16 Å, none at 8.50 Å and none at 9.22 Å", "energy_meV_per_magnetic_atom": -2.3}, {"order": "spins opposed in all of the Ce–Ce pairs at 5.29 Å, none at 6.16 Å, all at 8.50 Å and none at 9.22 Å", "energy_meV_per_magnetic_atom": -1.9}, {"order": "spins opposed in none of the Ce–Ce pairs at 5.29 Å, none at 6.16 Å, none at 8.50 Å and all at 9.22 Å", "energy_meV_per_magnetic_atom": -0.9}, {"order": "spins opposed in none of the Ce–Ce pairs at 5.29 Å, none at 6.16 Å, all at 8.50 Å and none at 9.22 Å", "energy_meV_per_magnetic_atom": -0.1}, {"order": "parallel spins", "energy_meV_per_magnetic_atom": 0}, {"order": "spins opposed in half of the Ce–Ce pairs at 5.29 Å, all at 6.16 Å, none at 8.50 Å and half at 9.22 Å", "energy_meV_per_magnetic_atom": 0.7}]}, "structure": {"cell": {"a": 18.495, "b": 6.159, "c": 12.461, "beta": 112.21}, "sites": [["Rb", "4i", 0.0061, 0, 0.6853], ["Rb", "4i", 0.3274, 0, 0.6762], ["Ce", "4i", 0.2999, 0, 0.1862], ["Cu", "4g", 0, 0.228, 0], ["Cu", "8j", 0.1448, 0.2798, 0.013], ["Te", "4i", 0.118, 0, 0.1481], ["Te", "4i", 0.2186, 0, 0.8975], ["Te", "4i", 0.4625, 0, 0.1431], ["Te", "8j", 0.1378, 0.2624, 0.5707]], "relaxed_in": "r²SCAN+rVV10", "starting_structure": "a calculated one from the Materials Project"}, "ground_state": {"method": "r²SCAN+rVV10", "program": "dft", "energy_above_hull_meV_per_atom": 31}, "notes_on_the_results": {"notes": ["By their coarse meshes of k-points, the list's energies can be several meV off.", "The magnetic order is undecided, since the lowest states are too close to rank with confidence. One of them has opposed spins and no net moment, and the values are for another. The pairs that Te bridges at over 140° are Ce–Te–Ce at 6.16 Å (145°).", "This is the lowest state found from 11 collinear starts. The list's distances and energies, per Ce, are from rougher runs with fewer k-points, on the structure relaxed from parallel spins. With the full k-points, and relaxed only where that promised a gain, the best other state lies 2.1 meV per Ce higher. The list leaves out further states, from +1.2 up."]}}